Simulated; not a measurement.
{"formula": "Sc4Ru3Pd", "space_group": "P4/mmm", "property": "relaxed structure and formation energy", "method": {"name": "r²SCAN", "program": "dft", "known_error": "On alloys and other crystals with few anions or none in our tests, it missed measured formation enthalpies by 0.05 eV per atom and volumes by 1.5% on average. Its competing phases and elements may have used any of our builds. Put on one zero, their energies agreed within 0.13 meV per atom in nine of ten, but about one magnetic run in fifty ended in another state."}, "notes": ["A learned potential took the relaxation's first steps, and DFT finished it. No distortion of lower symmetry was looked for, except any that an order of spins or orbitals brings, so the crystal may be unstable against one.", "The hull is built from a list of measured and predicted phases of these elements, in the same method. Most of those were relaxed by a learned potential and then loosely by DFT, which in a few left the potential's cell as it was.", "In our tests the cohesive energies of 22 transition metals missed by 0.4 eV per atom on average, and a compound carries its elements' errors in proportion.", "The states at the Fermi level are averaged over about 0.1 eV.", "A label such as Ru1 counts that element's sites, in the structure's order.", "The formation energy is relative to hcp Sc (ferromagnetic in r²SCAN, unlike the real metal; the moments lower that metal by about 40 meV per Sc atom), hcp Ru and fcc Pd (ferromagnetic in r²SCAN, unlike the real metal; the moments lower that metal by about 10 meV per Pd atom).", "Our list of phases has no other structure of this formula, so none was compared."], "values": {"formation_energy_eV_per_atom": -0.709, "energy_above_hull_meV_per_atom": 7, "cohesive_energy_eV_per_atom": 5.6, "band_gap_eV": 0.0, "states_at_fermi_level_per_eV_per_atom": 0.49, "unenhanced_sommerfeld_coefficient_mJ_per_K2_per_mol_of_atoms": 1.16, "density_g_per_cm3": 7.39, "volume_Å3_per_atom": 16.57, "magnetic_order": "none", "dimensions_of_bonding": 3, "is_polar": false, "nearest_neighbours_Å": {"Sc–Ru": 2.76, "Sc–Pd": 2.81}, "neighbours": {"Sc": "6 Ru (4 at 2.76 and 2 at 2.81 Å), 2 Pd at 2.81 Å and 6 Sc (1 at 3.14, 4 at 3.21 and 1 at 3.31 Å)", "Ru1": "8 Sc at 2.76 Å and 6 Ru (4 at 3.21 and 2 at 3.22 Å)", "Ru2": "8 Sc at 2.81 Å, 4 Pd at 3.21 Å and 2 Ru at 3.22 Å", "Ru3": "8 Sc at 2.76 Å, 4 Ru at 3.21 Å and 2 Pd at 3.22 Å", "Pd": "8 Sc at 2.81 Å and 6 Ru (4 at 3.21 and 2 at 3.22 Å)"}, "lowest_mixture_of_other_formulas": [{"formula": "Sc6Ru5Pd", "space_group": "Immm", "share_of_atoms": 0.5, "formation_energy_eV_per_atom": -0.666, "structure_is_from": "Alexandria"}, {"formula": "Sc3Ru2Pd", "space_group": "P4/mmm", "share_of_atoms": 0.5, "formation_energy_eV_per_atom": -0.766, "structure_is_from": "OQMD"}], "energy_above_that_mixture_meV_per_atom": 7}, "structure": {"cell": {"a": 4.534, "c": 6.447}, "sites": [["Sc", "4i", 0, 0.5, 0.2435], ["Ru", "1a", 0, 0, 0], ["Ru", "1b", 0, 0, 0.5], ["Ru", "1c", 0.5, 0.5, 0], ["Pd", "1d", 0.5, 0.5, 0.5]], "relaxed_in": "r²SCAN", "before_relaxation": {"source": "a calculated one from the Alexandria database", "space_group": "P4/mmm", "cell": {"a": 4.566, "c": 6.455}, "sites": [["Sc", "4i", 0, 0.5, 0.2425], ["Ru", "1a", 0, 0, 0], ["Ru", "1b", 0, 0, 0.5], ["Ru", "1c", 0.5, 0.5, 0], ["Pd", "1d", 0.5, 0.5, 0.5]]}}, "notes_on_the_results": {"notes": ["The relaxed crystal is itself among the listed phases, one from Alexandria.", "No lower state came from starting with parallel spins."]}, "run_times": {"relaxation_and_ground_state": ["The learned potential PET-MAD, first guess at the structure, which DFT may not use (8 atoms): 24 s on 4 vCPUs (AMD EPYC).", "r²SCAN single point, 5 runs (8 atoms): from 7 s (256 k-points, light settings) to 15 s (256 k-points, spin-polarised, light settings) on 4 vCPUs, summing to 56 s.", "r²SCAN relaxation (8 atoms, 256 k-points, 4 steps): 11 s on 4 vCPUs (Intel Xeon).", "r²SCAN single point with band energies (8 atoms, 360 k-points, bands at 160 k-points): 14 s on 4 vCPUs (Intel Xeon).", "Together these used 7.0 vCPU-minutes."]}}